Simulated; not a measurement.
{"formula": "Mg14ZnCrO16", "space_group": "Pmmm", "property": "magnetocrystalline anisotropy and orbital moments", "method": {"name": "r²SCAN with spin–orbit coupling, in the projected form, by second variation", "program": "dft", "known_error": "Our tests hardly cover such a crystal, and so don't give its error. r²SCAN has no unique form for spins that can tilt. On 60 random magnets with small cells, in the DFT code but with older PAW data and coarser k-meshes, the spin–orbit part in its multicollinear form, which we trust less, differed from the projected form's by a median of 21%, and had the other sign for 6. In the projected form, second variation came within 10% of self-consistent runs for 56 of the 58 of those that had both."}, "notes": ["These values belong to the calculated collinear order, which may well not be the real one, and another order would have others.", "The anisotropy is for 0 K, and includes the dipolar energy. We haven't tested the orbital moments against measurements.", "An element's sites are numbered as they come in the structure.", "The remaining notes are on the crystal's structure and ground state.", "In our tests on oxides, the gap in r²SCAN with a U missed measured ones by 0.5 eV on average, and was about as often too wide as too narrow.", "r²SCAN+U can choose the wrong magnetic order, or give one to a crystal that really has none."], "caution": "Some of these results are doubtful; see the notes after them.", "structure": {"cell": {"a": 4.216, "b": 8.398, "c": 8.52}, "sites": [["Mg", "1a", 0, 0, 0], ["Mg", "1c", 0, 0, 0.5], ["Mg", "2o", 0.5, 0.2499, 0], ["Mg", "2p", 0.5, 0.25, 0.5], ["Mg", "2s", 0.5, 0, 0.2497], ["Mg", "2t", 0.5, 0.5, 0.2459], ["Mg", "4u", 0, 0.2507, 0.2472], ["Zn", "1e", 0, 0.5, 0], ["Cr", "1g", 0, 0.5, 0.5], ["O", "1b", 0.5, 0, 0], ["O", "1d", 0.5, 0, 0.5], ["O", "1f", 0.5, 0.5, 0], ["O", "1h", 0.5, 0.5, 0.5], ["O", "2m", 0, 0.2424, 0], ["O", "2n", 0, 0.2516, 0.5], ["O", "2q", 0, 0, 0.2523], ["O", "2r", 0, 0.5, 0.2383], ["O", "4v", 0.5, 0.2505, 0.2505]], "relaxed_in": "r²SCAN+U (U = 1 eV on Cr)", "starting_structure": "a calculated one from the Materials Project"}, "values": {"anisotropy_constant_MJ_per_m3": 0.14, "anisotropy_energy_meV_per_magnetic_atom": 0.27, "easy_axis": "c", "hard_axis": "b", "direction_is_clear_of_the_known_error": null, "spin_magnetisation_T": 0.15, "orbital_moments_μB": {"spins along c": {"Cr": -0.028}, "spins along a": {"Cr": -0.016}}}, "ground_state": {"method": "r²SCAN+U", "program": "dft", "energy_above_hull_meV_per_atom": 55, "magnetic_order": "ferromagnetic", "kind_of_order_is_decided_in_this_method": false}, "notes_on_the_results": {"notes": ["These values may be far off, even in sign, since it is an insulator whose Cr has 4 of one spin's d orbitals, and none of the other's, over 80% full.", "Spin–orbit coupling is added to the collinear state by second variation. In r²SCAN the spin moments within atomic spheres are Cr 3.14, O4 0.03, O8 0.04 μB. This calculation leaves out the U, so its moments and gap differ from the ground state's. Without spin–orbit coupling, and on a rough k-mesh, the gap is about 0.2 eV.", "The easiest direction comes out as c. Spins along a cost 0.267 meV per magnetic atom more, and along b, the hardest, 0.492. The barrier between the first two is K = 0.142 MJ/m³. In our tests on insulators semilocal functionals have missed by as much as this K, so which direction is easiest is in some doubt.", "In meV per magnetic atom, the energy along a less that along c is made of +0.295 from spin–orbit coupling in second variation and −0.028 from the dipolar fields between the atoms (without a sample's shape). Half the change in each element's spin–orbit energy is Mg +0.000, Zn +0.005, Cr +0.304, O −0.012. That splits what two elements cause together equally between them, and would add up to the first part if second order were exact.", "Orbital moments are means over a site's atoms, projected on orthogonalised (Löwdin) atomic orbitals, in second variation, and positive where parallel to the atom's spin.", "The anisotropy field 2|K|/M would be 2.31 T and the hardness 2.73, but no field, magnetic hardness or energy product is given as a value where μ₀M is under 0.2 T.", "The dipolar part is summed over the spin density of the run without spin–orbit coupling. It leaves out each atom's field on itself, taking an atom to be all the points that lie nearest to it. With touching spheres as the atoms, it would be −0.022 meV per magnetic atom, in place of −0.028.", "In its projected form, r²SCAN sees the spin density only along the direction that is being tested, so a tilt of the spins away from that direction has no exchange field.", "The finest k-mesh has 576 points, with a smearing of 0.05 eV. The directions are compared by their free energies at that smearing. The PAW data and the cutoff, of 594 eV, are the defaults of the DFT code.", "The remaining notes are on the crystal's structure and ground state.", "The magnetic order is undecided, since the lowest states are too close to rank with confidence.", "The gap depends on the order: in r²SCAN+U and on the same k-points, another state, with opposed spins and no net moment, has a gap that is 0.15 eV wider."]}, "run_times": {"this_property": ["r²SCAN single point (32 atoms, 72 k-points, spin-polarised): 44 s on 8 vCPUs (Intel Xeon).", "NumPy and SciPy, dipolar sum over the spin density: 22 s on 8 vCPUs (Intel Xeon).", "r²SCAN single point with force-theorem magnetic anisotropy, continued from the converged state (32 atoms, 72 k-points, 576-point k-mesh for the non-self-consistent bands, spin-polarised): 5.9 min on 8 vCPUs (Intel Xeon).", "Together these used 56 vCPU-minutes."]}}